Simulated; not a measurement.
{"formula": "NiIr5", "space_group": "Pmmn", "property": "orbital make-up of the electronic states", "method": {"name": "r²SCAN, with Löwdin's projections of the states", "program": "our DFT code", "known_error": "In our tests on 61 crystals, our DFT code and VASP agreed within 0.05 eV on a centre and 1 point on a share nine times in ten, but another choice of orbitals often changes a share by 10 to 60% of itself, and typically moves a centre by 0.1 eV, or by 0.3 for an early metal's d and 0.7 for a metal's p."}, "notes": ["Our DFT code projects the states on free atoms' orbitals, made orthogonal by Löwdin's method, and our own script averages over energy, so counts and shares are approximate.", "A shell's centre is the mean energy of the middle 80% of its filled states, over all its element's atoms, and its marks are the means around their 10% and 90% points. Its count includes its share of the bonds, so a formally empty shell has one too.", "Energies are from the Fermi level, and states are counted down to −12 eV. A shell may have gaps between its marks, so its centre is a mean and needn't be a level. Weight in a distant band can pull a mark far out, and the centre too.", "Densities of states are of both spins, and are converged to about 5%, except beside narrow peaks and in dips. Those at the Fermi level are averaged over about 0.1 eV, so beside a steep edge they take in its tail.", "The rest of the states lies in shells that aren't named, such as most elements' outer s, or in no orbital, as between the atoms. Most metals' empty p shells aren't projected on, so their neighbours' counts and shares take in part of that weight.", "These states are calculated without spin–orbit coupling, which would split Ir 5d."], "caution": "The crystal's structure or ground state is in some doubt; see the notes after the results.", "values": {"filled_shells": {"Ni 3d": {"electrons_per_atom": 8.8, "centre_eV": -2.17, "lower_mark_eV": -4.3, "upper_mark_eV": -0.7}, "Ir 5d": {"electrons_per_atom": 7.8, "centre_eV": -4.0, "lower_mark_eV": -6.9, "upper_mark_eV": -0.9}}, "states_at_the_fermi_level_per_eV_per_atom": 1.17, "mean_states_per_eV_per_atom_in_ranges_from_the_fermi_level": {"−1.5 to 0 eV": 1.03, "−0.3 to 0 eV": 0.98, "0 to 0.3 eV": 1.26, "0 to 1.5 eV": 1.0}, "shares_at_the_fermi_level_percent": {"Ir 5d": 78, "Ni 3d": 17, "the rest": 5}, "states_at_the_fermi_level_per_eV_per_atom_of_its_element": {"Ni 3d": 1.2, "Ir 5d": 1.1}}, "structure": {"origin_choice": 2, "cell": {"a": 3.79, "b": 8.051, "c": 5.383}, "sites": [["Ni", "2a", 0.25, 0.25, 0.1274], ["Ir", "2a", 0.25, 0.25, 0.622], ["Ir", "4e", 0.25, 0.5814, 0.6261], ["Ir", "4e", 0.25, 0.5849, 0.1213]], "relaxed_in": "r²SCAN", "starting_structure": "a calculated one from the Alexandria database"}, "ground_state": {"method": "r²SCAN", "program": "our DFT code", "energy_above_hull_meV_per_atom": 38, "magnetic_order": "antiferromagnetic", "kind_of_order_is_decided_in_this_method": false}, "notes_on_the_results": {"notes": ["Within 1.5 eV of the Fermi level the density of states, per eV and atom and averaged over about 0.1 eV, is highest (1.38) at +0.40 eV. Within 1.5 eV of the Fermi level it is lowest (0.47) at the upper end of that range.", "The remaining notes are on the crystal's structure and ground state.", "The magnetic order is undecided, since the lowest states are too close to rank with confidence. DFT often gives a metal weak moments that the real one lacks, so this one's may not be real."]}, "run_times": {"this_property": ["Our DFT code, r²SCAN single point with density of states (24 atoms, 180 k-points, 816-point k-mesh for the density of states, spin-polarised): 2.2 min on 16 vCPUs (AMD EPYC)."]}}